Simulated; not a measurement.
{"formula": "MnSeS", "space_group": "R3m", "property": "magnetic ordering temperature, exchange couplings and magnons", "method": {"name": "r²SCAN+rVV10 fit to collinear orders' energies, with a classical Monte Carlo", "program": "The DFT code and UppASD 6.0.2", "known_error": "On insulators in our tests, it came within a quarter of the measured ordering temperature for 8 of 17, and was mostly too high."}, "notes": ["These values belong to the calculated collinear order, which may well not be the real one, and another order would have others.", "The couplings are from the energies of collinear orders, with the relaxed crystal held. 16 runs were made, in cells of up to 12 atoms. The k-meshes have 72 to 168 points. The order's distortion, which is averaged out of the structure, is left out of these runs too. It lowers the calculated order, so the model can understate that order's stability and its ordering temperature.", "The model leaves out anisotropy, which can hold a collinear order against a small gain.", "The Curie–Weiss temperature is much rougher than an ordering temperature, and can have the wrong sign where couplings compete.", "A coupling's neighbours are the number of such pairs that an atom of its first site has, on average.", "With the same couplings, quantum spins S would have mean-field and Curie–Weiss temperatures (S + 1)/S times as large as these classical ones.", "For Cr, Mn, Fe and Ni, r²SCAN's couplings are about 1.2 to 2.2 times too strong (judging by Alaei et al., arXiv:2504.15764). Classical spins order too low, which partly hides that in the temperature.", "The remaining notes are on the crystal's structure and ground state.", "A non-collinear magnetic order, of which none was calculated, may be lower.", "r²SCAN+rVV10 can choose the wrong magnetic order, or give one to a crystal that really has none."], "caution": "Some of these results are doubtful; see the notes after them.", "structure": {"cell": {"a": 3.421, "c": 17.693}, "sites": [["Mn", "3a", 0, 0, 0], ["Se", "3a", 0, 0, 0.2501], ["S", "3a", 0, 0, 0.7381]], "relaxed_in": "r²SCAN+rVV10", "starting_structure": "a calculated one from the Alexandria database"}, "values": {"neel_temperature_K": null, "mean_field_temperature_K": null, "curie_weiss_temperature_K": 78, "model_keeps_the_order": false, "magnon_bandwidth_meV": null, "mean_spins_with_what_they_induce_μB": {"Mn": 3.0}, "chief_couplings": [{"pair": "Mn–Mn", "distance_Å": 3.42, "neighbours": 6, "spins": "33% opposed", "J_meV": 7.41}, {"pair": "Mn–Mn", "distance_Å": 5.92, "neighbours": 4, "spins": "75% opposed", "J_meV": 0.43}, {"pair": "Mn–Mn", "distance_Å": 5.94, "neighbours": 2, "spins": "half opposed", "J_meV": 0.43}, {"pair": "Mn–Mn", "distance_Å": 6.22, "neighbours": 6, "spins": "17% opposed", "J_meV": 0.46}, {"pair": "Mn–Mn", "distance_Å": 6.83, "neighbours": 2, "spins": "opposed", "J_meV": -4.4}, {"pair": "Mn–Mn", "distance_Å": 6.85, "neighbours": 4, "spins": "half opposed", "J_meV": -4.4}, {"pair": "Mn–Mn", "distance_Å": 7.09, "neighbours": 4, "spins": "half opposed", "J_meV": -0.56}, {"pair": "Mn–Mn", "distance_Å": 7.11, "neighbours": 2, "spins": "half opposed", "J_meV": -0.56}]}, "ground_state": {"method": "r²SCAN+rVV10", "program": "dft", "energy_above_hull_meV_per_atom": 8, "magnetic_order": "antiferromagnetic"}, "notes_on_the_results": {"notes": ["They are fitted to E = −Σ J e·e over pairs of unit vectors, so a positive J favours parallel spins. There are 5 couplings, out to 7.1 Å, which take in those of longer bonds. The fit misses the energies by 0.58 meV per spin, where those energies span 35 meV per spin. So large a misfit could hide weak couplings that matter, so the results are rough.", "All of one atom's couplings add up to: Mn +24.6 meV. In such a sum each counts as positive where it favours this order. In the model, parallel spins lie 2.3 meV per spin above this order, with the structure held.", "Cooled in UppASD, the model ends in a spiral or canted state, 3.4 meV per spin below this order. That gain is 21.5% of the cooled state's energy. In that state the Mn–Mn pairs at 3.42 Å that are opposed in this order have a mean cosine of +0.47, and the Mn–Mn pairs at 3.42 Å that are parallel in this order have a mean cosine of +0.63.", "In a classical Monte Carlo (UppASD) the cooled state orders at 33 K, against 121 K in mean field. Since that state isn't the collinear order that was calculated, neither of its temperatures is given as a value. In one direction its order has next to no stiffness, since its layers or chains are hardly coupled or since couplings cancel, and a lone layer or chain of such spins never quite orders. So the Monte Carlo's figure is only an estimate: the temperature at which the order spreads across the finite sample that was simulated, or across one of its layers. Whether and where the real crystal orders would depend on its anisotropy and on quantum fluctuations, which are left out.", "The remaining notes are on the crystal's structure and ground state.", "The crystal's relaxation began in space group Cm with 3 atoms in the primitive cell, and ended within 0.03 Å of the higher symmetry of space group R3m.", "In its magnetic order, a distortion strains the crystal by up to 0.4% and shifts atoms by up to 0.02 Å, which is averaged out in the structure that is given.", "Calculated moments can open a gap as narrow as this crystal's in one that is really a metal, as r²SCAN's do in TaSe₂, though a real gap may also be wider."]}, "run_times": {"this_property": ["r²SCAN+rVV10 single point, 14 runs (spin-polarised): from 6 s (12 atoms, 72 k-points) to 24 s (12 atoms, 96 k-points) on 16 vCPUs (AMD EPYC), summing to 2.9 min.", "r²SCAN+rVV10 single point, 2 runs (6 atoms, 162 k-points, spin-polarised): 17 to 20 s each on 4 vCPUs (AMD EPYC).", "UppASD, classical Heisenberg Monte Carlo temperature scan with the model's ground state (4 spins and 60 couplings per cell, supercells of some thousands of spins): 83 s on 16 vCPUs (AMD EPYC).", "Together these used 71 vCPU-minutes."]}}